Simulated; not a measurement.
{"formula": "Cs2CuHgBr6", "space_group": "I4/mmm", "property": "effective masses", "method": {"name": "r²SCAN+rVV10 without spin–orbit coupling or phonons, as the bare bands' conductivity masses, averaged over each edge's carriers at 300 K", "program": "The DFT code and BoltzTraP2 26.3.1", "known_error": "We have no test on magnets, whose masses depend strongly on the functional."}, "notes": ["A carrier's mass is the harmonic mean over directions.", "The distance to the next band is the least at one k-point, among the states within 0.1 eV of the edge.", "The masses are averaged over magnetic domains.", "Spin–orbit coupling on its heavy atoms can change the masses markedly.", "The moments are held in their order, which a real crystal may have lost at 300 K. Another order, even of nearly the same energy, can halve or double a heavy mass.", "The remaining notes are on the crystal's structure and ground state.", "Without a U, the gap in r²SCAN+rVV10 of a compound with moments on an open d shell can be several times too narrow.", "r²SCAN+rVV10 can choose the wrong magnetic order, or give one to a crystal that really has none."], "caution": "Some of these results are doubtful; see the notes after them.", "values": {"electron_mass_mₑ": 2.6, "electron_masses_by_direction_mₑ": {"in the ab plane": 2.6, "along c": 2.6}, "electron_density_of_states_mass_mₑ": 3.8, "effective_density_of_conduction_states_at_300_K_per_cm3": 1.8e+20, "distance_to_the_next_conduction_band_of_its_spin_eV": 1.21, "hole_mass_mₑ": 2.5, "hole_masses_by_direction_mₑ": {"in the ab plane": 2.1, "along c": 3.9}, "hole_density_of_states_mass_mₑ": 3.7, "effective_density_of_valence_states_at_300_K_per_cm3": 1.8e+20, "distance_to_the_next_valence_band_of_its_spin_eV": 0.33}, "structure": {"cell": {"a": 7.7, "c": 10.955}, "sites": [["Cs", "4d", 0, 0.5, 0.25], ["Cu", "2a", 0, 0, 0], ["Hg", "2b", 0, 0, 0.5], ["Br", "4e", 0, 0, 0.271], ["Br", "8h", 0.2234, 0.2234, 0]], "relaxed_in": "r²SCAN+rVV10", "starting_structure": "a calculated one, made by putting other elements into a structure from the Materials Project or the Crystallography Open Database and relaxing it with the learned potential PET-OMat"}, "ground_state": {"method": "r²SCAN+rVV10", "program": "dft", "energy_above_hull_meV_per_atom": 0, "magnetic_order": "antiferromagnetic"}, "notes_on_the_results": {"notes": ["The gap of these bands, 0.59 eV, is well under HSE06's, 1.59, but HSE06 can overstate the gaps of such compounds, so either may be the nearer.", "The magnetic cell is twice as large as the crystal's primitive cell. That folds the bands, so the next band can be the same one, brought from another wavevector."]}, "run_times": {"this_property": ["r²SCAN+rVV10 single point with band energies, 6 runs (20 atoms, 64 k-points, spin-polarised): from 28 s (bands at 2 k-points) to 4.2 min (bands at 320 k-points) on 16 vCPUs (Intel Xeon), summing to 13 min.", "BoltzTraP2, band interpolation and Boltzmann transport (20 atoms, 6 bands, 441 irreducible k-points): 5 s on 4 vCPUs (AMD EPYC).", "Together these used 3.6 vCPU-hours."]}}